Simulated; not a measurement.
{"formula": "LiRhO2", "space_group": "Fd-3m", "property": "lattice thermal conductivity", "of": {"temperature_K": 300}, "method": {"name": "the phonons' Boltzmann equation with three-phonon, four-phonon and isotope scattering, and wave-like tunnelling between branches, on forces from r²SCAN", "program": "The DFT code, phono3py 4.13 and FourPhonon 1.3, with our own scripts for the force constants", "known_error": "In our tests near 300 K, some in PBEsol, crystals that were too anharmonic for this method or had imaginary modes came out at 0.3 to 4 times the measured value."}, "notes": ["The crystal is taken as perfectly ordered, and any mixing of its elements on one kind of site, as in a solid solution, would usually lower the conductivity, and greatly if their masses differ widely.", "Wavevectors q are in the reciprocal axes of the conventional cell.", "The remaining notes are on the crystal's structure and ground state.", "A real form can lie above another if it is made at high pressure or temperature. DFT can also misrank two forms, as r²SCAN puts rutile above anatase, and hcp Co above bcc.", "In our tests on compounds of Rh, Ir, Pd, Pt or Au with oxygen or a halogen, the gap in r²SCAN was typically 30 to 50% narrower than HSE06's, which may itself be too wide."], "caution": "Some of these results are doubtful; see the notes after them.", "values": {"conductivity_W_per_m_K": null}, "structure": {"origin_choice": 2, "cell": {"a": 8.479}, "sites": [["Li", "16c", 0, 0, 0], ["Rh", "16d", 0.5, 0.5, 0.5], ["O", "32e", 0.2571, 0.2571, 0.2571]], "relaxed_in": "r²SCAN", "starting_structure": "a calculated one from the Materials Project"}, "ground_state": {"method": "r²SCAN", "program": "dft", "energy_above_hull_meV_per_atom": 8, "magnetic_order": "none"}, "notes_on_the_results": {"notes": ["The conductivity isn't settled, since at 300 K the calculated widths of its phonons are on average 8.7% of their frequencies, and we trust this perturbation theory only up to 8%. Without four-phonon scattering, whose calculated rates are unsure once they are so high, the mean width would be 4.0%. The fitted force constants give no imaginary phonon.", "The solution itself came to 3.62 W/(m K), as a mean over directions. That and the figures below may be far off, and count as no values. In our tests, crystals that were too anharmonic mostly came out at 0.4 to 0.9 times their measured conductivities, but CuI at 4 times. The force constants were fitted to the forces in 40 randomly displaced supercells, with Born charges found by perturbation theory with r²SCAN.", "The heat capacity is 3.38 MJ/(m³ K). In displacements as large as classical thermal motion's, the cubic forces are 16% of the harmonic ones. The strongest bonds set that figure, which says little of a loosely held atom. Over all the modes, most of which carry little heat, the phonons' widths are on average 8.7% of their frequencies, and would be 4.0% without four-phonon scattering. Four-phonon collisions make 24% of the scattering of those that carry the heat.", "Half of the heat is carried by phonons below 60 cm⁻¹, and nine tenths below 309, in a spectrum that reaches 615. Half is carried by free paths of over 13 nm, in modes that hold 0.68% of the heat capacity. Half is carried by phonons that are faster than 3.4 km/s, and half by those that live longer than 3.9 ps. These medians follow whichever modes still carry the heat, so more scattering can raise them.", "By frequency, in steps of 50 cm⁻¹ from zero, the shares of the heat are 27, 41, 10, 5, 5, 1, 3, 1 and 2%, with 5% above 450. By branch, counted from the lowest at each wavevector, the first 6 carry 22, 36, 19, 1, 1 and 1%, and the other 42 together 20%.", "These are the 8 modes with the largest shares of the heat on this mesh of 343 wavevectors, each with its number of equivalent wavevectors, its frequency, speed and lifetime, and their joint share: branch 2 at q = (2/7, 0, 0), ×6, 38 cm⁻¹, 3.4 km/s, 36 ps, 11.7%; branch 1 at q = (2/7, 0, 0), ×6, 38 cm⁻¹, 3.4 km/s, 36 ps, 11.7%; branch 2 at q = (2/7, 2/7, 0), ×12, 54 cm⁻¹, 3.4 km/s, 15 ps, 8.0%; branch 3 at q = (1/7, 1/7, 1/7), ×8, 58 cm⁻¹, 5.9 km/s, 5.1 ps, 6.9%; branch 2 at q = (3/7, 1/7, 1/7), ×24, 60 cm⁻¹, 3.2 km/s, 4.8 ps, 4.3%; branch 3 at q = (2/7, 2/7, 0), ×12, 90 cm⁻¹, 5.2 km/s, 2.7 ps, 3.2%; branch 3 at q = (2/7, 2/7, 2/7), ×8, 113 cm⁻¹, 5.2 km/s, 4.0 ps, 3.0%; branch 2 at q = (4/7, 2/7, 0), ×24, 84 cm⁻¹, 3.1 km/s, 3.9 ps, 2.8%. The modes nearest Γ also stand for the longer waves that the mesh misses, so their shares, and those of the lowest frequencies, depend on the mesh. The four-phonon rates are sampled at random, so the lifetime and share of a mode that is scattered mostly that way can be far off.", "It would be 31% higher without four-phonon scattering, the same with one isotope of each element, and the same by relaxation times, which treat every collision as resisting the flow. Tunnelling between modes gives 20% of it, or 0.74 W/(m K), which is left out of the shares of the heat above. Our own correction for the longest sound waves, which phono3py's mesh samples poorly, gives 13% of the conductivity. In grains of 100 nm, whose walls scatter every phonon, it is 2.92 W/(m K), or 81% as much. That includes 0.74 W/(m K) of tunnelling, which was calculated again with the walls' scattering added to the modes' widths. Of the heat in those grains, tunnelling aside, half is carried below 84 cm⁻¹ and nine tenths below 346, and the lowest three branches carry 71%. Tunnelling isn't calculated again for the mean values without four-phonon scattering and with one isotope of each element, but is held at 0.74 W/(m K).", "By the fitted force constants, the lowest optical mode at Γ is 136 cm⁻¹, with 96% of its kinetic energy on Li; and the lowest mode of the waves that double the cell, at L, is 86 cm⁻¹, moving the atoms mostly across the wavevector, with 74% of its kinetic energy on Rh and 24% on O. A mode can be low because its atoms are heavy, so these shares needn't show which atom is held most loosely.", "At 300 K its phonons are strongly damped. Heat then also shifts their frequencies, which is left out, and can change the value by a third or more. This cell is nearly made up of copies of a smaller one, whose branches it folds together, so tunnelling's share isn't settled. In our test, on structures that a learned potential relaxed and with its forces, practically pure MgO, Si and AlN in cells of 16 to 64 atoms got 11 to 25% less conductivity than in their own cells, and up to 22% of it counted as tunnelling, against under 1%.", "A separate calculation of its harmonic spectrum, by frozen waves, found no imaginary mode at its own wavevectors.", "The remaining notes are on the crystal's structure and ground state.", "The crystal lies 8 meV per atom above another structure of this formula, a measured one (COD 1008161) in space group R-3m."]}, "run_times": {"this_property": ["Drawing of randomly displaced supercells: 2 s on 4 vCPUs (Intel Xeon).", "r²SCAN single point, 36 runs: from 11 s (64 atoms, 12 k-points) to 48 s (80 atoms, 3×3×3 k-mesh) on 16 vCPUs (Intel Xeon), summing to 12 min.", "r²SCAN single point, 8 runs (48 atoms, 12 k-points): 30 to 46 s each on 4 vCPUs (Intel Xeon), summing to 4.7 min.", "r²SCAN DFPT permittivity and Born charges with their ground state (16 atoms, 5×5×5 k-mesh, further k-points of its own for the field's response): 15 s on 16 vCPUs (Intel Xeon).", "phono3py and FourPhonon, phonon Boltzmann transport with three-phonon scattering and randomly sampled four-phonon processes, after a fit of force constants to given forces (16 atoms, 343 three-phonon q-points): 46 s on 16 vCPUs (AMD EPYC).", "Together these used 3.8 vCPU-hours."]}}